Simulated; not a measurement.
{"material": "amorphous SiO₂/largely crystalline HfO₂ with an oxide layer of 50% La and 50% Mg", "family": "dipole layers between amorphous silica and largely crystalline hafnia", "design": {"dopant": "La", "codopant": "Mg", "share": 50}, "added_cations_1e14_per_cm2": {"La": 3.63, "Mg": 3.63}, "method": "Learned potentials made this structure. NEP89 quenched the two films, and PET-MAD relaxed them, and then, with every mass set to 25 u, melted the middle of the stack at 5000 K, held it at 3200 K for 4.5 ps, cooled it to 1400 K in 9 ps and then to 100 K, and relaxed it. r²SCAN at 500 eV (PAW, Γ point, dipole correction) then relaxed it for up to 12 steps, towards 0.12 eV/Å. Atoms tagged 0 stayed where the potentials put them, and those tagged 2 moved as one body. The undoped stacks' and crystalline oxides' values were calculated beforehand in the DFT code, with the same PAW files. A threshold shift is the vacuum step of a blank, which is the same stack with a layer of HfO₂, less this stack's.", "check_against_measurements": "This method missed its check: for six elements, differences between mean shifts were 0.32 V off, where 0.25 was allowed and predicting no change gives 0.44. That supports a large change's direction, and not its size. The other quantities are unchecked.", "limits": "There is no silicon channel, gate metal or fixed charge, and the layer was put at the interface by hand. The potentials have no explicit long-range electrostatics. PET-MAD's energies favour large dipoles more than r²SCAN's do, so it probably exaggerates differences between layers. The slab's free faces can set its gap. The melt's height is fixed by an assumed volume for each oxide, which the added thickness mostly repeats.", "note": "This is one small glass. Its step scatters from glass to glass by 0.6 to 1.2 V, depending on the layer, so only the mean of many is a prediction. A state's shares are as the DFT code divides it among the atoms, and another division would give other shares.", "zero_of_the_shifts": "The blank only adds HfO₂ to HfO₂, which should shift nothing, yet its vacuum step lies 0.26 ± 0.05 V from that of the stack with no layer, for an unknown cause. So the zero of these shifts is unsure by about that much, and those from the blank were mostly more negative than the measured ones.", "threshold_shift_of_all_cells_V": {"mean": -0.512, "standard_error": 0.077, "cells": 128, "mean_from_the_stack_with_no_layer": -0.247}, "r2SCAN": {"vacuum_step_hafnia_less_silica_eV": -1.643, "slab_gap_eV": 3.858, "highest_filled_state_shares": {"O": 0.9, "Si": 0.02, "Hf": 0.0, "La": 0.08, "Mg": 0.01}, "lowest_empty_state_shares": {"O": 0.42, "Si": 0.0, "Hf": 0.54, "La": 0.04, "Mg": 0.0}, "threshold_shift_V": 0.909, "largest_force_left_eV_per_angstrom": 0.089, "dopants": {"La": {"effective_coordination_number": 5.66, "oxygen_bond_angstrom": 2.454, "share_of_its_oxygens_on_Si": 0.48, "share_of_its_oxygens_on_Hf": 0.67}, "Mg": {"effective_coordination_number": 4.11, "oxygen_bond_angstrom": 2.02, "share_of_its_oxygens_on_Si": 0.56, "share_of_its_oxygens_on_Hf": 0.72}}, "Si_O_Si_bridges": 37, "oxygens_on_one_Si": 22, "O_O_bonds": 0}, "structure_from_the_learned_potentials": {"cell_angstrom": [10.5, 10.5, 29.0], "elements": "O O Si O O O O O O O Si O O O Si Si O O Si Si O O Si Si O O Si O Si Si O Si Si Si Si Si O Si Si O Si O Si O O O O O Si O O O O O O Si O O O O O O O Si O O Si O O O O O O Hf Hf Hf O O O Hf O O O O O Hf O O O Hf Hf Hf O O O Hf O O O O O Hf O O O O O O O Hf O O O O Hf O Hf O O Hf Hf O O O Hf O O O O O Hf O Hf Hf Hf Hf O Hf O O O Hf O Hf O O La O Mg Mg O O O Mg La O O O La O Mg La", "tags": "101000101101001011110110100000111000111111111010111100001000001000010111221122212111221111121222212112122121221211111212211122222221111211122221111111111111111111", "positions_angstrom": [[8.881, 8.913, 10.374], [10.096, 2.97, 6.412], [3.47, 0.698, 12.558], [10.276, 7.886, 8.535], [8.275, 9.634, 7.892], [0.673, 5.413, 7.653], [8.175, 3.852, 10.795], [6.567, 9.819, 5.747], [1.177, 6.285, 10.049], [10.29, 8.155, 15.042], [7.968, 6.648, 6.761], [6.119, 9.148, 14.539], [10.433, 0.871, 7.956], [6.603, 4.826, 8.753], [5.833, 7.77, 13.763], [10.237, 1.318, 6.402], [4.672, 4.349, 13.239], [9.664, 1.846, 10.863], [8.997, 1.361, 12.278], [1.093, 4.273, 15.0], [8.426, 7.992, 5.905], [3.822, 0.814, 10.94], [3.749, 0.223, 18.524], [3.906, 7.888, 8.311], [4.194, 5.758, 10.91], [9.047, 0.356, 5.777], [1.273, 0.52, 8.787], [5.052, 3.951, 6.931], [8.095, 9.594, 6.279], [8.754, 8.41, 8.843], [5.22, 6.637, 14.724], [3.964, 7.326, 11.364], [3.303, 2.106, 10.147], [2.573, 0.771, 6.247], [4.541, 2.48, 7.382], [5.128, 10.182, 6.412], [3.732, 9.751, 13.183], [10.293, 9.374, 11.13], [7.908, 6.005, 12.618], [7.434, 7.35, 13.431], [6.874, 4.663, 10.338], [5.202, 7.799, 12.279], [4.344, 4.368, 11.683], [3.145, 3.36, 11.207], [1.52, 4.652, 13.475], [2.347, 10.496, 7.683], [7.447, 1.153, 12.454], [4.578, 6.407, 8.162], [9.676, 3.407, 10.398], [0.353, 4.068, 11.246], [7.05, 6.02, 11.209], [5.73, 3.698, 11.052], [7.896, 7.128, 8.33], [5.435, 1.147, 7.094], [3.135, 2.264, 6.586], [9.962, 4.317, 7.374], [9.732, 10.369, 12.367], [4.354, 2.448, 8.988], [2.32, 7.533, 8.072], [6.473, 6.124, 6.404], [8.878, 5.3, 6.651], [1.109, 0.936, 5.567], [3.989, 8.182, 9.945], [0.96, 6.769, 8.547], [9.624, 3.639, 8.821], [4.681, 8.892, 7.297], [5.628, 5.337, 7.554], [1.851, 1.872, 9.474], [3.78, 10.468, 5.488], [9.467, 6.102, 12.412], [1.93, 1.105, 12.768], [0.812, 10.038, 10.018], [5.674, 5.889, 21.502], [6.929, 2.387, 23.083], [5.597, 4.686, 15.037], [5.62, 2.307, 19.354], [8.397, 5.891, 21.688], [5.675, 2.388, 21.501], [5.637, 0.638, 23.458], [3.078, 4.284, 17.624], [5.635, 7.644, 23.457], [9.865, 0.831, 19.76], [7.369, 4.884, 16.207], [1.484, 8.059, 19.007], [0.382, 4.14, 23.449], [9.513, 7.639, 21.976], [4.33, 3.728, 16.183], [9.67, 7.752, 19.941], [7.232, 6.489, 18.729], [8.565, 0.89, 17.582], [0.875, 6.097, 11.942], [6.931, 9.386, 23.083], [6.981, 0.929, 18.87], [3.149, 2.39, 21.697], [5.677, 9.384, 21.499], [9.511, 4.139, 21.975], [0.383, 0.639, 23.45], [10.052, 4.811, 15.162], [8.399, 9.388, 21.689], [1.714, 2.86, 18.105], [8.706, 9.414, 18.271], [4.261, 7.642, 21.987], [2.275, 7.726, 16.316], [8.078, 7.638, 23.506], [2.823, 4.14, 23.509], [4.613, 7.477, 19.83], [5.635, 4.142, 23.458], [6.585, 2.769, 14.775], [8.076, 4.139, 23.501], [1.674, 9.388, 23.083], [6.813, 3.905, 19.029], [0.381, 7.639, 23.45], [8.877, 2.9, 17.04], [9.54, 2.358, 13.488], [5.54, 5.7, 19.348], [4.451, 0.596, 19.952], [8.493, 3.476, 14.993], [0.425, 5.883, 21.493], [9.914, 6.078, 17.682], [1.675, 5.887, 23.082], [6.93, 5.889, 23.082], [4.476, 5.961, 17.661], [4.371, 1.566, 17.764], [7.689, 0.407, 15.95], [9.512, 0.64, 21.977], [3.147, 9.392, 21.697], [2.822, 0.64, 23.512], [3.147, 5.891, 21.696], [0.422, 2.387, 21.495], [8.078, 0.638, 23.504], [4.263, 0.64, 21.988], [2.14, 0.187, 18.567], [0.061, 9.521, 19.139], [1.611, 1.322, 16.709], [3.188, 7.582, 18.014], [4.263, 4.142, 21.986], [9.798, 4.313, 19.685], [8.336, 4.829, 17.97], [2.218, 5.727, 18.771], [0.424, 9.385, 21.495], [8.395, 2.388, 21.689], [1.676, 2.389, 23.081], [2.821, 7.64, 23.51], [0.398, 6.192, 19.406], [4.568, 1.642, 13.308], [7.485, 4.716, 13.533], [5.183, 0.689, 15.307], [10.498, 0.283, 17.136], [6.19, 2.577, 12.777], [0.455, 6.681, 16.136], [0.45, 8.224, 12.009], [2.842, 0.21, 15.732], [4.42, 9.348, 17.956], [0.367, 2.573, 19.538], [8.572, 9.317, 14.404], [2.674, 7.163, 12.354], [1.877, 5.085, 16.155], [4.304, 3.978, 19.661], [6.711, 8.949, 19.32], [1.212, 2.677, 15.248], [1.1, 2.82, 12.656], [1.977, 8.863, 14.22]]}, "structure_after_r2SCAN": {"cell_angstrom": [10.5, 10.5, 29.0], "elements": "O O Si O O O O O O O Si O O O Si Si O O Si Si O O Si Si O O Si O Si Si O Si Si Si Si Si O Si Si O Si O Si O O O O O Si O O O O O O Si O O O O O O O Si O O Si O O O O O O Hf Hf Hf O O O Hf O O O O O Hf O O O Hf Hf Hf O O O Hf O O O O O Hf O O O O O O O Hf O O O O Hf O Hf O O Hf Hf O O O Hf O O O O O Hf O Hf Hf Hf Hf O Hf O O O Hf O Hf O O La O Mg Mg O O O Mg La O O O La O Mg La", "tags": "101000101101001011110110100000111000111111111010111100001000001000010111221122212111221111121222212112122121221211111212211122222221111211122221111111111111111111", "positions_angstrom": [[8.853, 8.956, 10.363], [10.096, 2.97, 6.412], [3.491, 0.85, 12.566], [10.276, 7.886, 8.535], [8.275, 9.634, 7.892], [0.673, 5.413, 7.653], [8.148, 3.921, 10.8], [6.567, 9.819, 5.747], [1.199, 6.291, 10.041], [10.252, 8.391, 14.942], [7.968, 6.648, 6.761], [6.119, 9.274, 14.545], [10.433, 0.871, 7.956], [6.603, 4.826, 8.753], [5.81, 7.926, 13.714], [10.237, 1.318, 6.402], [4.582, 4.519, 13.213], [9.606, 1.897, 10.835], [8.968, 1.448, 12.261], [1.004, 4.508, 14.919], [8.426, 7.992, 5.905], [3.791, 0.866, 10.951], [3.657, 0.564, 18.413], [3.906, 7.888, 8.311], [4.116, 5.86, 10.905], [9.047, 0.356, 5.777], [1.273, 0.52, 8.787], [5.052, 3.951, 6.931], [8.095, 9.594, 6.279], [8.754, 8.41, 8.843], [5.17, 6.815, 14.666], [3.936, 7.435, 11.345], [3.282, 2.151, 10.132], [2.573, 0.771, 6.247], [4.541, 2.48, 7.382], [5.128, 10.182, 6.412], [3.834, 9.97, 13.311], [10.246, 9.442, 11.114], [7.871, 6.14, 12.547], [7.403, 7.484, 13.372], [6.852, 4.733, 10.335], [5.178, 7.968, 12.231], [4.286, 4.465, 11.658], [3.116, 3.422, 11.173], [1.514, 4.838, 13.416], [2.347, 10.496, 7.683], [7.421, 1.228, 12.479], [4.578, 6.407, 8.162], [9.65, 3.466, 10.402], [0.317, 4.121, 11.263], [7.004, 6.127, 11.144], [5.688, 3.805, 11.054], [7.896, 7.128, 8.33], [5.435, 1.147, 7.094], [3.135, 2.264, 6.586], [9.962, 4.317, 7.374], [9.718, 10.456, 12.352], [4.354, 2.448, 8.988], [2.32, 7.533, 8.072], [6.473, 6.124, 6.404], [8.878, 5.3, 6.651], [1.109, 0.936, 5.567], [3.987, 8.256, 9.915], [0.96, 6.769, 8.547], [9.624, 3.639, 8.821], [4.681, 8.892, 7.297], [5.628, 5.337, 7.554], [1.838, 1.886, 9.462], [3.78, 10.468, 5.488], [9.42, 6.207, 12.289], [1.92, 1.164, 12.787], [0.803, 10.061, 10.026], [5.573, 6.275, 21.364], [6.828, 2.773, 22.945], [5.521, 4.873, 14.969], [5.508, 2.673, 19.203], [8.296, 6.277, 21.55], [5.574, 2.773, 21.363], [5.536, 1.024, 23.32], [2.968, 4.609, 17.563], [5.534, 8.03, 23.32], [9.747, 1.208, 19.617], [7.31, 5.133, 16.082], [1.349, 8.406, 18.814], [0.281, 4.525, 23.312], [9.412, 8.025, 21.838], [4.246, 4.036, 16.174], [9.566, 8.112, 19.816], [7.119, 6.856, 18.565], [8.491, 1.222, 17.49], [0.848, 6.213, 11.919], [6.83, 9.772, 22.945], [6.862, 1.298, 18.714], [3.048, 2.776, 21.559], [5.576, 9.77, 21.362], [9.411, 4.525, 21.837], [0.282, 1.024, 23.312], [9.959, 5.019, 15.026], [8.298, 9.774, 21.551], [1.613, 3.178, 18.019], [8.605, 9.756, 18.179], [4.16, 8.028, 21.85], [2.234, 7.998, 16.165], [7.978, 8.023, 23.368], [2.723, 4.525, 23.372], [4.512, 7.848, 19.703], [5.535, 4.527, 23.32], [6.509, 2.968, 14.75], [7.975, 4.525, 23.364], [1.573, 9.774, 22.945], [6.695, 4.278, 18.907], [0.281, 8.025, 23.312], [8.834, 3.214, 16.999], [9.5, 2.458, 13.459], [5.439, 6.064, 19.208], [4.36, 0.953, 19.832], [8.429, 3.639, 14.926], [0.324, 6.269, 21.356], [9.813, 6.41, 17.545], [1.574, 6.273, 22.944], [6.83, 6.275, 22.945], [4.364, 6.314, 17.555], [4.25, 1.9, 17.644], [7.649, 0.726, 15.844], [9.411, 1.026, 21.839], [3.046, 9.778, 21.559], [2.722, 1.026, 23.374], [3.046, 6.277, 21.558], [0.321, 2.773, 21.357], [7.977, 1.024, 23.367], [4.162, 1.026, 21.851], [2.053, 0.503, 18.509], [-0.029, 9.871, 19.028], [1.533, 1.61, 16.643], [3.094, 7.926, 17.877], [4.162, 4.528, 21.848], [9.674, 4.691, 19.579], [8.229, 5.18, 17.838], [2.114, 6.097, 18.665], [0.323, 9.77, 21.357], [8.294, 2.774, 21.551], [1.575, 2.775, 22.944], [2.72, 8.025, 23.373], [0.284, 6.56, 19.265], [4.538, 1.88, 13.244], [7.444, 4.839, 13.442], [5.11, 0.836, 15.233], [10.415, 0.574, 17.015], [6.219, 2.727, 12.747], [0.417, 6.947, 16.027], [0.399, 8.302, 12.0], [2.752, 0.48, 15.697], [4.342, 9.706, 17.818], [0.219, 2.959, 19.399], [8.489, 9.52, 14.383], [2.64, 7.362, 12.316], [1.752, 5.343, 16.077], [4.19, 4.343, 19.535], [6.601, 9.301, 19.169], [1.135, 2.91, 15.137], [1.104, 2.918, 12.69], [1.872, 9.159, 14.077]]}, "run_times": ["melt and quench of 2 cells with the learned potential PET-MAD, 64 runs (162 atoms): 2,331 to 4,431 s each on 4 vCPUs (AMD EPYC, Intel Xeon).", "r²SCAN relaxation, 128 runs (162 atoms): 132 to 919 s each on 16 vCPUs (AMD EPYC, Intel Xeon).", "HSE06 single point, 4 runs (162 atoms): 407 to 680 s each on 16 vCPUs (AMD EPYC, Intel Xeon)."]}